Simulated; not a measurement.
{"formula": "Ba2Pt4GaSn3", "space_group": "P-4m2", "property": "electric field gradients and quadrupole couplings", "method": {"name": "r²SCAN", "program": "dft", "known_error": "These runs use's own PAW data, which differ from the ground state's."}, "notes": ["The gradients are for atoms at rest. Vzz is the tensor's principal value of largest size. A coupling is the size of eQVzz/h, for the isotope's tabulated quadrupole moment Q (Stone, IAEA, INDC(NDS)-0833, 2021). A site's number counts its element's sites in the structure's order.", "Spin–orbit coupling is left out, which can move the gradients at and beside Pt and Sn. In our tests it moved some heavy elements' by next to nothing, and Bi's in Bi₂Se₃ by over half."], "caution": "Some of these results are doubtful; see the notes after them.", "values": {"sites": {"Ba": {"Vzz_1e21_V_per_m2": -1.2, "asymmetry": 0.1, "isotope": "137Ba", "quadrupole_coupling_size_MHz": 6.83, "highest_NQR_line_MHz": 3.42}, "Pt1": {"Vzz_1e21_V_per_m2": 10.4, "asymmetry": 0.0, "Vzz_axis": "along c"}, "Pt2": {"Vzz_1e21_V_per_m2": 9.93, "asymmetry": 0.0, "Vzz_axis": "along c"}, "Pt3": {"Vzz_1e21_V_per_m2": 11.9, "asymmetry": 0.34, "Vzz_axis": "at right angles to c"}, "Ga": {"Vzz_1e21_V_per_m2": 0.4, "asymmetry": 0.0, "isotope": "69Ga", "quadrupole_coupling_size_MHz": 1.67, "highest_NQR_line_MHz": 0.836}, "Sn1": {"Vzz_1e21_V_per_m2": -7.08, "asymmetry": 0.0}, "Sn2": {"Vzz_1e21_V_per_m2": -2.04, "asymmetry": 0.12}}}, "structure": {"cell": {"a": 4.717, "c": 10.6}, "sites": [["Ba", "2g", 0, 0.5, 0.2511], ["Pt", "1a", 0, 0, 0], ["Pt", "1b", 0.5, 0.5, 0], ["Pt", "2g", 0, 0.5, 0.6192], ["Ga", "1c", 0.5, 0.5, 0.5], ["Sn", "1d", 0, 0, 0.5], ["Sn", "2g", 0, 0.5, 0.8767]], "relaxed_in": "r²SCAN", "starting_structure": "a calculated one from the Alexandria database"}, "ground_state": {"method": "r²SCAN", "program": "dft", "energy_above_hull_meV_per_atom": 39, "magnetic_order": "none"}, "notes_on_the_results": {"notes": ["By Löwdin's projections in the DFT code, Pt1's d orbitals hold 9.13 electrons, and dxy + dx²−y² − (dxz + dyz)/2 − dz² is −0.04, with z along the axis of Vzz; Pt2's d orbitals hold 9.12 electrons, and dxy + dx²−y² − (dxz + dyz)/2 − dz² is −0.03, with z along the axis of Vzz; Pt3's d orbitals hold 9.07 electrons, and dxy + dx²−y² − (dxz + dyz)/2 − dz² is +0.03, with z along the axis of Vzz. These counts move charge from anions to cations, so they compare only between sites with like neighbours, and to about 0.03 electron. A positive imbalance makes Vzz more positive, but uneven p orbitals, which aren't counted, often outweigh it.", "The gradient at Pt1, Pt2 and Pt3 is what is left of large parts that cancel.", "At Ba, Ga, Sn1 and Sn2, a coarser mesh of k-points may change the gradient by up to a quarter, or by 0.04 × 10²¹ V/m² where it is small.", "We haven't compared a gradient at Pt1, Pt2 and Pt3 with measurement, so the known error doesn't cover it."]}, "run_times": {"this_property": ["r²SCAN single point with electric field gradients (10 atoms, 1,620 k-points): 2.0 min on 4 vCPUs (Intel Xeon).", "r²SCAN single point with electric field gradients on a coarser k-mesh as a check (10 atoms, 768 k-points): 1.8 min on 4 vCPUs (Intel Xeon).", "r²SCAN single point (10 atoms, 384 k-points): 46 s on 4 vCPUs (AMD EPYC).", "Together these used 18 vCPU-minutes."]}}